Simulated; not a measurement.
{"formula": "AgNbO3", "space_group": "Cmcm", "property": "quasiparticle band gap", "method": {"name": "G₀W₀ from r²SCAN with the DFT code's correction for the incomplete basis, without phonons or spin–orbit coupling, but for the values that name the coupling", "program": "The DFT code, with the basis correction from", "known_error": "In our tests on 29 compounds of Ag, G₀W₀ from r²SCAN with the basis correction and the self-energy's diagonal alone missed 16 measured band gaps by 0.2 eV on average (by 7% in the median) and by 0.4 at worst, and was too wide in 4 and too narrow in 12. It lay from 0.27 eV below to 0.70 eV above the 13 measured optical gaps, which excitons can lower, and differed from them by 9% in the median. Spin–orbit coupling was included in those tests."}, "notes": ["For the gap with spin–orbit coupling, each band edge is moved as the coupling moves it in r²SCAN.", "Excitons absorb light below this gap: by some tens of meV in a covalent semiconductor, by up to several tenths of an eV in an oxide, and by 1 to 4 eV where molecular ions or separate groups, such as NO₂⁻ or VO₄³⁻, hold them.", "Coordinates of k are in the reciprocal axes of the conventional cell.", "The remaining notes are on the crystal's structure and ground state.", "A real form can lie above another if it is made at high pressure or temperature. DFT can also misrank two forms, as r²SCAN puts rutile above anatase, and hcp Co above bcc."], "structure": {"cell": {"a": 7.806, "b": 7.87, "c": 7.886}, "sites": [["Ag", "4c", 0, 0.0041, 0.25], ["Ag", "4c", 0, 0.5061, 0.25], ["Nb", "8d", 0.25, 0.25, 0], ["O", "8e", 0.209, 0, 0], ["O", "8f", 0, 0.2889, 0.0343], ["O", "8g", 0.2154, 0.7436, 0.25]], "relaxed_in": "r²SCAN", "starting_structure": "a calculated one from the Materials Project"}, "values": {"band_gap_eV": 2.65, "gap_type": "direct, or nearly so", "valence_top_at": "zone-boundary point k = (0, 1, 0)", "conduction_bottom_at": "zone-boundary point k = (0, 1, 0)", "least_direct_gap_eV": 2.65, "numerical_error_eV": 0.25, "quasiparticle_weight_at_valence_top": 0.73, "quasiparticle_weight_at_conduction_bottom": 0.78, "gap_between_the_same_states_in_r²SCAN_eV": 1.56, "gap_between_the_same_states_with_bare_exchange_eV": 12.0, "band_gap_with_spin_orbit_eV": 2.59, "least_direct_gap_with_spin_orbit_eV": 2.59}, "measured": ["Measured on AgNbO3 (phase not stated): band gap 2.9 eV.", "Measured on AgNbO3 (perovskite): band gap 2.8 eV.", "Measured on AgNbO3 (Pbcm): band gap 2.8 eV (polycrystal, UV-vis absorption).", "Measured on AgNbO3 (Pbcm): optical gap 2.8 eV (roughly, at an unstated temperature, by optical absorption, on a polycrystal)."], "ground_state": {"method": "r²SCAN", "program": "dft", "energy_above_hull_meV_per_atom": 25, "band_gap_eV": 1.41, "magnetic_order": "none"}, "notes_on_the_results": {"notes": ["Other k-points, in another valley or along a flat band, lie so near an edge in energy that whether the gap is direct is too close to tell. Taken at face value, the valence band is 0.05 eV lower at a point near k = (0.67, 0, 0) than at the zone-boundary point k = (0, 1, 0), and the conduction band is 0.02 eV higher at a point near k = (0.67, 0, 0) than at the zone-boundary point k = (0, 1, 0).", "In r²SCAN, G₀W₀'s two edge states lie 0.15 eV farther apart than r²SCAN's own band edges.", "On 64 k-points, with the screening and the empty bands cut off at 100 eV, G₀W₀'s gap is an unconverged 2.29 eV between the final edge states. Extrapolating the mesh, from 32 and 64 points, changes that by +0.02 eV. The DFT code's own correction for the incomplete basis, taken from two further runs on that finer mesh, one without it and one with it and with the program's own choice of bands and screening cutoff, changes it by +0.35 eV. The numerical error is about ±0.25 eV, mostly from the basis. The basis's share of that error isn't measured for this crystal, but is taken as 40% of the correction, and at least 0.25 eV.", "The compact d levels of Ag converge very slowly with the basis in GW, so where they form a band edge, the gap rests on the DFT code's correction for that basis, and may be off by a few tenths of an eV.", "As is usual, this G₀W₀ takes only the self-energy's diagonal, and linearises the quasiparticle equation. The weights Z are from the runs without the basis correction.", "The DFT code gives the quasiparticle levels and their correction for the basis, and our own scripts extrapolate them in k-points and interpolate them onto a denser mesh of k-points.", "The remaining notes are on the crystal's structure and ground state.", "The crystal lies 25 meV per atom above another structure of this formula, one built by analogy in space group C2/m.", "Another structure of this formula, a measured one (COD 1100916) in space group Pbcm, lies 9 meV per atom below the crystal."]}, "run_times": {"this_property": ["G₀W₀@r²SCAN quasiparticle energies with their ground state (20 atoms, 32 k-points, 650 bands, 100 eV screening cutoff): 15 s on 16 vCPUs (AMD EPYC).", "G₀W₀@r²SCAN quasiparticle energies with their ground state (20 atoms, 64 k-points, 650 bands, 100 eV screening cutoff): 37 s on 60 vCPUs (Intel Xeon).", "r²SCAN single point with band energies (20 atoms, 32 k-points, bands at 14 k-points): 11 s on 4 vCPUs (AMD EPYC).", "G₀W₀@r²SCAN quasiparticle energies without the basis correction, with their ground state (20 atoms, 64 k-points, 650 bands, 100 eV screening cutoff): 11 min on 4 vCPUs (Intel Xeon).", "G₀W₀@r²SCAN quasiparticle energies with the basis correction, with their ground state (20 atoms, 64 k-points, 442 bands, 100 eV screening cutoff): 15 min on 4 vCPUs (Intel Xeon).", "r²SCAN+SOC single point with band energies (20 atoms, 32 k-points, with a search for the band edges over many further k-points): 16 s on 16 vCPUs (AMD EPYC).", "Together these used 2.5 vCPU-hours."]}}